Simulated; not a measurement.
{"property": "binding energies and charge levels of a defect pair", "host": "bixbyite In₂O₃", "formula": "In2O3", "space_group": "Ia-3", "defect": "Sn on a site of In next to Sn on a site of In", "symbol": "Sn_In–Sn_In", "method": "The defects' values and the gaps are calculated by DFT, and not measured. The main ones are the hybrid HSE06's, with PBE0's and r²SCAN's beside them where those were obtained. The program is the DFT code, a plane-wave PAW code, at 420 eV, with one mean-value k-point in each supercell. In every functional the cell is held at r²SCAN's lattice, and the host's sites and the distances between them are r²SCAN's. At each charge r²SCAN relaxed many starts in the small cell (sites, bonds made or broken, spins and random moves), and the best of those in the main cell. HSE06 then relaxed the best few at the charges that might be stable, with further starts where a carrier might settle on one atom. PBE0, whose gap is wider, relaxed HSE06's lowest states again. Charged cells have Kumagai and Oba's correction (Phys. Rev. B 89, 195205), by our own code, with the static permittivity. Band edges are the perfect crystal's in the same functional, a hybrid's from a coarse mesh plus r²SCAN's change to a fine one, and they aren't shifted to the measured gap. As a check of the size, r²SCAN's lowest structures were relaxed again in the large cell. There is no spin–orbit coupling, dispersion term or vibrational energy. Each run's spin is collinear and fixed. Open shells with no net spin were tried only on dangling bonds in a covalent crystal, or where some moments had turned over by themselves. Holes on separate anions were mostly tried only with parallel spins, so their net spin is undecided.", "known_error": "Against 60 measured levels of pairs, most of them in Si and none a deep one in an oxide, this method's HSE06 missed by 0.09 eV on average and by at most 0.42, so close levels or spins may be in the wrong order, and 14 of the 60 came out metastable or at or beyond a band's edge. Against 18 measured binding energies HSE06 missed by 0.21 eV on average and by at most 0.74, nearly always binding too strongly. Other functionals' values weren't checked against measurements. Levels in wide-gap oxides and nitrides are probably less sure, since they move with the share of exact exchange. The large cell moved about 95% of r²SCAN's levels and bindings by 0.09 eV or less, though it tends to move a layered host's further. Searching 61 defects again, with three times the random moves, found a lower state in HSE06 for 5 of them, by 0.2 to 0.5 eV, and at 7 of 183 stable charges.", "definitions": "The two parts are nearest neighbours of their kinds of site, and an interstitial lies beside its partner or on an atom beside it. A binding energy is the separate parts' energy less the pair's, so it's positive where they attract. At a fixed charge the parts share it in the cheapest way that their counted states allow, which may leave a hole (h⁺) or an electron (e⁻) to the crystal. At a given Fermi level each has its own stable charge, and electrons come and go at that level. A neutral defect is the lowest of its neutral state and its charged ones with their carriers given to the crystal, at the band's edge or self-trapped. Each charge has the lowest sites, shape and spin that were found for it, so a level may join states on unlike sites. Levels are thermodynamic. Stable charges, structures and unlabelled values are HSE06's. A level at or just beyond an edge is of a localised state, and may lie inside the real gap, above all where HSE06's is too narrow. Another functional's values are for the same charges, from its own valence band, and may lie outside its own gap. They're left out where no such state was obtained in it, or its lowest isn't counted. A state isn't counted if a carrier has over 30% of its weight spread on the far half of the atoms, so shallow, hydrogen-like levels are missing, and such a donor or acceptor shows as charged across the gap. Nor is one in which the host breaks down at an extreme charge, by joining its anions with more holes than the parts bring or by further atoms leaving their sites, though most that have a milder charge's shape do count, as do most pairs with v_O at +2. Such states weren't searched in full. A state's energy is its cell's less the perfect cell's, with its electrons exchanged at the valence band's top and no reservoir for its atoms. Its nearest atoms are in Å from its middle. An atom's moment is the spin in its share of the cell, which can be a neighbour's dangling bond's. A small v is a vacancy.", "band_gap_eV": {"HSE06": 2.6, "PBE0": 3.3, "r2SCAN": 1.66}, "binding_energies": {"at_fixed_charge": [{"reaction": "Sn_In(+1) + Sn_In(+1) → Sn_In–Sn_In(+2)", "binding_eV": {"HSE06": -0.42, "PBE0": -0.42, "r2SCAN": -0.42, "r2SCAN_in_the_large_cell": -0.41}}], "by_fermi_level_in_HSE06": [{"fermi_level": "the host's own trapped hole's", "reaction": "Sn_In(+1) + Sn_In(+1) → Sn_In–Sn_In(+2)", "binding_eV": {"HSE06": -0.42}}, {"fermi_level": "mid-gap", "reaction": "Sn_In(+1) + Sn_In(+1) → Sn_In–Sn_In(+2)", "binding_eV": {"HSE06": -0.42}}, {"fermi_level": "the conduction band's bottom", "reaction": "Sn_In(+1) + Sn_In(+1) → Sn_In–Sn_In(+2)", "binding_eV": {"HSE06": -0.42}}], "between_neutral_defects_in_HSE06": {"binding_eV": {"HSE06": -0.42}, "with_their_carriers_in_the_crystal": ["Sn_In–Sn_In(+2)", "Sn_In(+1)"]}}, "stable_charges_in_HSE06": [2], "charge_transition_levels": [], "parts_alone": {"Sn_In": {"stable_charges_in_HSE06": [1], "charge_transition_levels": []}}, "states": [{"method": "HSE06", "charge": 2, "stable_for_fermi_levels_eV": [0.0, 2.6], "net_spin_μB": 0, "structure": "One Sn lies on a 6-fold site of In, with 6 O at 2.05 to 2.12 Å. One Sn lies on a 6-fold site of In, with 6 O at 2.08 to 2.14 Å. Those two atoms are 3.85 Å apart.", "energy_eV": {"HSE06": -858.337}, "of_which_Kumagai_Oba_correction_eV": 0.602, "nearest_atoms": ["Sn -1.45 0.00 -1.27", "Sn 1.45 0.00 1.27", "O 0.05 0.90 -2.33", "O 2.78 -1.33 0.37", "O 2.34 1.35 -0.04", "O 0.56 -1.38 2.55", "O 0.09 1.29 2.16", "O 2.76 0.88 2.63", "O -2.12 1.28 0.25", "O 0.09 -0.86 -0.14", "O -2.11 -1.31 -2.77", "O -2.63 1.34 -2.41", "O -2.60 -1.37 -0.13"], "next_state_found": {"method": "HSE06", "higher_by_eV": {"HSE06": 0.06}, "net_spin_μB": 0, "structure": "One Sn lies on a 6-fold site of In, with 6 O at 2.05 to 2.13 Å. One Sn lies on a 6-fold site of In, with 6 O at 2.05 to 2.16 Å. Those two atoms are 3.88 Å apart."}}], "search": {"charges_tried": [0, 1, 2], "r2SCAN_relaxations_in_the_small_cell": 170, "r2SCAN_relaxations_in_the_main_cell": 6, "HSE06_relaxations": 3}, "host_crystal": {"lattice": "relaxed in r²SCAN", "primitive_cell_Å": ["5.0785 5.0785 5.0785", "5.0785 -5.0785 -5.0785", "-5.0785 5.0785 -5.0785"], "atoms_Å": ["In 0.0000 0.0000 0.0000", "In 0.0000 5.0785 0.0000", "In 0.0000 0.0000 -5.0785", "In 5.0785 0.0000 0.0000", "In -2.1945 5.0785 -2.5393", "In 7.2731 0.0000 -2.5393", "In 2.1945 0.0000 -2.5393", "In 2.8840 5.0785 -2.5393", "In 2.5393 2.8840 0.0000", "In 2.5393 2.1945 -5.0785", "In 7.6178 2.1945 0.0000", "In -2.5393 2.8840 -5.0785", "In 0.0000 2.5393 -7.2731", "In 5.0785 2.5393 2.1945", "In 5.0785 2.5393 -2.8840", "In 0.0000 2.5393 -2.1945", "O 0.9685 1.4232 -3.7361", "O 4.1100 3.6553 -1.3424", "O -0.9685 3.6553 -3.7361", "O 6.0471 1.4232 -1.3424", "O 0.9685 8.7339 -1.3424", "O 4.1100 -3.6553 -3.7361", "O -0.9685 6.5017 -1.3424", "O 6.0471 -1.4232 -3.7361", "O 1.3424 6.0471 -3.6553", "O 3.7361 -0.9685 -1.4232", "O 1.3424 4.1100 -1.4232", "O 3.7361 0.9685 -3.6553", "O 3.7361 6.0471 3.6553", "O 1.3424 -0.9685 -8.7339", "O 3.7361 4.1100 1.4232", "O 1.3424 0.9685 -6.5017", "O 1.4232 6.4210 0.9685", "O 3.6553 -1.3424 -6.0471", "O 3.6553 6.4210 -0.9685", "O 1.4232 -1.3424 -4.1100", "O 3.6553 3.7361 -4.1100", "O 1.4232 1.3424 -0.9685", "O 1.4232 3.7361 -6.0471", "O 3.6553 1.3424 0.9685"], "static_permittivity_in_r2SCAN_xx_yy_zz": [10.5, 10.5, 10.5], "supercells": {"small": {"atoms": 80, "nearest_image_Å": 10.2}, "main": {"atoms": 160, "nearest_image_Å": 14.4, "matrix": [[-1, 1, 0], [-1, -1, -2], [-1, -2, -1]], "k_point": [-0.02, 0.52, -0.25]}, "large": {"atoms": 320, "nearest_image_Å": 17.6}}}, "notes_on_the_results": {"notes_with_values_in_HSE06_unless_they_name_another_method": ["In HSE06 the host traps a hole by itself, 0.11 eV from the band's edge, so a further one that a defect holds no more than 0.05 eV deeper isn't counted."]}, "run_times": ["search of many r²SCAN relaxations, four at a time, in the small cell, 5 runs (80 atoms): 448 to 1,190 s each on 16 vCPUs (AMD EPYC).", "r²SCAN relaxation, in the main cell, 7 runs: 64 to 147 s each on 8 vCPUs (AMD EPYC).", "HSE06 band edges, in the primitive cell (40 atoms): 15 s on 32 vCPUs (AMD EPYC).", "r²SCAN band edges, in the primitive cell, 2 runs (40 atoms): 7 to 12 s each on 32 vCPUs (AMD EPYC).", "HSE06 relaxation, in the main cell, 4 runs: 6 to 7 s each on one H100.", "r²SCAN relaxation, in the large cell: 54 s on 32 vCPUs (AMD EPYC).", "r²SCAN relaxation, in the large cell: 6 s on one H100.", "PBE0 relaxation, in the main cell, 2 runs: 6 to 7 s each on one H100.", "PBE0 band edges, in the primitive cell (40 atoms): 12 s on 32 vCPUs (AMD EPYC)."]}